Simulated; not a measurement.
{"formula": "Yb4O4Se3", "space_group": "C2/m", "property": "orbital make-up of the electronic states", "method": {"name": "r²SCAN, with Löwdin's projections of the states", "program": "our DFT code", "known_error": "In our tests on 61 crystals, our DFT code and VASP agreed within 0.05 eV on a centre and 1 point on a share nine times in ten, but another choice of orbitals often changes a share by 10 to 60% of itself, and typically moves a centre by 0.1 eV, or by 0.3 for an early metal's d and 0.7 for a metal's p."}, "notes": ["Our DFT code projects the states on free atoms' orbitals, made orthogonal by Löwdin's method, and our own script averages over energy, so counts and shares are approximate.", "A shell's centre is the mean energy of the middle 80% of its filled states, over all its element's atoms, and its marks are the means around their 10% and 90% points. Its count includes its share of the bonds, so a formally empty shell has one too.", "What a shell has below the lowest energy that is counted, as in the 2s bands of N, O and F, is left out, so its count can be short.", "Energies are from the Fermi level, and states are counted down to −12 eV. A shell may have gaps between its marks, so its centre is a mean and needn't be a level. Weight in a distant band can pull a mark far out, and the centre too.", "Densities of states are of both spins, and are converged to about 5%, except beside narrow peaks and in dips. Those at the Fermi level are averaged over about 0.1 eV, so beside a steep edge they take in its tail.", "The rest of the states lies in shells that aren't named, such as most elements' outer s, or in no orbital, as between the atoms. Most metals' empty p shells aren't projected on, so their neighbours' counts and shares take in part of that weight.", "The d shell of Yb is wide enough to take in part of the neighbours' states, so its weight in the filled states and at the Fermi level can be too high.", "These states are calculated without spin–orbit coupling, which would split Se 4p and Yb 4f.", "The remaining notes are on the crystal's structure and ground state.", "r²SCAN binds trivalent Yb too weakly, by about 0.6 eV for each Yb atom beyond its usual error, and divalent YbCl₂ by 0.4, in our tests against measurement. It also puts Yb's filled 4f levels too high, which narrows the gap of a compound of divalent Yb or closes it.", "r²SCAN can give a metal moments that are too large, or that the real one lacks, and can choose the wrong order."], "caution": "The crystal's structure or ground state is in some doubt; see the notes after the results.", "structure": {"cell": {"a": 12.769, "b": 3.795, "c": 8.087, "beta": 96.47}, "sites": [["Yb", "4i", 0.326, 0, 0.883], ["Yb", "4i", 0.3354, 0, 0.3965], ["O", "4i", 0.2526, 0, 0.6232], ["O", "4i", 0.265, 0, 0.1302], ["Se", "2a", 0, 0, 0], ["Se", "4i", 0.0104, 0, 0.3338]], "relaxed_in": "r²SCAN", "starting_structure": "a guess, made by putting other elements into another crystal's structure, and relaxing or resizing it with learned potentials"}, "values": {"filled_shells": {"Yb 5d": {"electrons_per_atom": 1.2, "centre_eV": -3.69, "lower_mark_eV": -5.1, "upper_mark_eV": -1.7}, "Yb 4f": {"electrons_per_atom": 13.2, "centre_eV": -1.75, "lower_mark_eV": -2.7, "upper_mark_eV": -0.9}, "O 2p": {"electrons_per_atom": 4.9, "centre_eV": -3.49, "lower_mark_eV": -4.7, "upper_mark_eV": -1.7}, "Se 4p": {"electrons_per_atom": 4.3, "centre_eV": -2.68, "lower_mark_eV": -5.0, "upper_mark_eV": -0.8}}, "states_at_the_fermi_level_per_eV_per_atom": 1.16, "mean_states_per_eV_per_atom_in_ranges_from_the_fermi_level": {"−1.5 to 0 eV": 1.22, "−0.3 to 0 eV": 0.32, "0 to 0.3 eV": 1.09, "0 to 1.5 eV": 0.25}, "shares_at_the_fermi_level_percent": {"Yb 4f": 84, "Se 4p": 10, "O 2p": 3, "Yb 5d": 1, "the rest": 1}, "states_at_the_fermi_level_per_eV_per_atom_of_its_element": {"Yb 5d": 0.047, "Yb 4f": 2.69, "O 2p": 0.099, "Se 4p": 0.41}}, "ground_state": {"method": "r²SCAN", "program": "our DFT code", "energy_above_hull_meV_per_atom": 0, "magnetic_order": "ferromagnetic", "kind_of_order_is_decided_in_this_method": false}, "notes_on_the_results": {"notes": ["Within 1.5 eV of the Fermi level the density of states, per eV and atom and averaged over about 0.1 eV, is highest (4.03) at −1.00 eV. It stays above half of that from −1.13 to −0.88 eV. Within 1.5 eV of the Fermi level it is lowest (0.014) at +1.00 eV.", "The remaining notes are on the crystal's structure and ground state.", "The crystal's relaxation began in space group Amm2 with 11 atoms in the primitive cell, and didn't keep that symmetry.", "The magnetic order is undecided, since the lowest states are too close to rank with confidence.", "With an open 4f shell on Yb, the crystal may really have a gap: in our tests r²SCAN left none in NaYbS₂, to which HSE06 gave 2.2 eV."]}, "run_times": {"this_property": ["Our DFT code, r²SCAN single point with density of states, with its SCF unconverged (22 atoms, 150 k-points, 792-point k-mesh for the density of states, spin-polarised): 30 min on 16 vCPUs (Intel Xeon).", "Our DFT code, r²SCAN single point with density of states (22 atoms, 150 k-points, 792-point k-mesh for the density of states, spin-polarised): 39 min on 32 vCPUs (Intel Xeon).", "Together these used 29 vCPU-hours."]}}